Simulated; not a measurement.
{"formula": "Ba3Ga2As4", "space_group": "C2/m", "property": "band gap", "method": {"name": "HSE06, without phonons or spin–orbit coupling, but for the values that name the coupling", "program": "dft", "known_error": "In our tests on 27 semiconductors to which it gave under 1 eV, HSE06 missed the measured gap by 0.2 eV on average."}, "notes": ["The change that spin–orbit coupling makes to the gap is from HSE06 made self-consistent with it.", "Coordinates of k are in the reciprocal axes of the conventional cell."], "caution": "Some of these results are doubtful; see the notes after them.", "structure": {"cell": {"a": 14.743, "b": 4.333, "c": 9.735, "beta": 122.87}, "sites": [["Ba", "2a", 0, 0, 0], ["Ba", "4i", 0.3725, 0, 0.2729], ["Ga", "4i", 0.3115, 0, 0.6543], ["As", "4i", 0.1143, 0, 0.412], ["As", "4i", 0.3149, 0, 0.9037]], "relaxed_in": "r²SCAN+rVV10", "starting_structure": "a calculated one from the Alexandria database"}, "values": {"band_gap_eV": 0.22, "gap_type": "indirect", "valence_top_at": "zone-boundary point k = (0, 0, 0.5)", "conduction_bottom_at": "zone-boundary point k = (1, 0, 0)", "least_direct_gap_eV": 0.26, "least_direct_gap_at": "zone-boundary point k = (0, 0, 0.5)", "band_gap_with_spin_orbit_eV": 0.2, "least_direct_gap_with_spin_orbit_eV": 0.25}, "ground_state": {"method": "r²SCAN+rVV10", "program": "dft", "energy_above_hull_meV_per_atom": 61, "band_gap_eV": 0.0, "magnetic_order": "none"}, "notes_on_the_results": {"notes": ["In so narrow a gap the coupling may have inverted the bands, which this calculation doesn't check.", "The remaining notes are on the crystal's structure and ground state.", "Another structure of this formula, one built by analogy with a form of Sr₃Ga₂As₄, in space group C2/c, lies 49 meV per atom below the crystal.", "The ground state's bands, in r²SCAN+rVV10, touch or overlap only slightly, and that functional can close a real gap."]}, "run_times": {"this_property": ["HSE06 single point with band energies, 11 runs (9 atoms): from 15 s (24 k-points, bands at 5 k-points) to 30 s (81 k-points, bands at 6 k-points) on 16 vCPUs (AMD EPYC), summing to 4.1 min.", "r²SCAN+SOC single point with band energies (9 atoms, 120 k-points, with a search for the band edges over many further k-points): 21 s on 16 vCPUs (AMD EPYC).", "HSE06+SOC single point with band energies, 3 runs (9 atoms, 36 k-points): from 70 s (bands at 1 k-point) to 89 s (bands at 5 k-points) on 32 vCPUs (AMD EPYC), summing to 4.1 min.", "r²SCAN single point (9 atoms, 48 k-points): 7 s on 4 vCPUs (AMD EPYC).", "r²SCAN single point (9 atoms, 375 k-points): 12 s on 16 vCPUs (AMD EPYC).", "r²SCAN single point with band energies, 2 runs (9 atoms, 200 k-points): 9 s (bands at 40 k-points) and 13 s (bands at 241 k-points) on 16 vCPUs (AMD EPYC).", "r²SCAN single point with band energies (9 atoms, 200 k-points, bands at 19 k-points): 20 s on 4 vCPUs (Intel Xeon).", "Together these used 3.5 vCPU-hours."]}}